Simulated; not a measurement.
{"formula": "SiC", "space_group": "F-43m", "property": "self-trapping of a carrier as a small polaron", "of": {"carrier": "hole"}, "method": {"name": "r²SCAN supercell at one k-point, searched from several distortions in PBEsol, with the carrier's self-interaction avoided by taking its energy from an orbital of the distorted, neutral cell and its forces from a run with a twentieth of it", "program": "VASP 6.6.1, with our DFT code for the permittivities", "known_error": "In 34 cases in oxides and halides, of which only three were free holes, it agreed with measurement on whether a carrier traps itself."}, "notes": ["A starting distortion around a single atom was calculated for C, and for no other element.", "The remaining notes are on the crystal's structure and ground state.", "The gap in r²SCAN is typically 20 to 30% too narrow, by our tests."], "caution": "The crystal's structure or ground state is in some doubt; see the notes after the results.", "structure": {"cell": {"a": 4.356}, "sites": [["Si", "4a", 0, 0, 0], ["C", "4c", 0.25, 0.25, 0.25]], "relaxed_in": "r²SCAN", "starting_structure": "a measured one from the Crystallography Open Database"}, "values": {"trapping_energy_eV": 0.0}, "ground_state": {"method": "r²SCAN", "program": "our DFT code", "energy_above_hull_meV_per_atom": 0, "magnetic_order": "none"}, "notes_on_the_results": {"notes": ["The supercell has 72 atoms, and its images lie 9.7 Å apart. In that cell, at one mean-value k-point, away from Γ, VASP relaxed one starting distortion with PBEsol, in which it never bound the hole, and then that one with r²SCAN. In r²SCAN, at that k-point, the undistorted cell's highest filled orbital is 86% on C and 14% on Si, counting only what lies within spheres about the atoms.", "No self-trapped hole was found. From the likeliest starting structure it spread too far to count as localised in both functionals, even when the forces that it exerts on the atoms were artificially increased. So the trapping energy is given as 0. A large polaron, wider than the cell, isn't ruled out.", "The remaining notes are on the crystal's structure and ground state.", "One structure of this formula that might lie lower, SiC (space group R3m, with 98 atoms in its primitive cell), went uncalculated, so the energy above the hull may be too low."]}, "run_times": {"this_property": ["Our DFT code, r²SCAN single point (2 atoms, 432 k-points): 3 s on 4 vCPUs (AMD EPYC).", "Our DFT code, r²SCAN DFPT Γ-point phonons, permittivity and Born charges with their ground state (2 atoms, 432 k-points, 432-point k-mesh for the density and further k-points of its own for the field's response): 5 s on 4 vCPUs (AMD EPYC)."]}}